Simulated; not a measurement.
{"fragment": "Si(CH3)(OC(CF3)(CHC(CF3)(O)))", "formula": "SiC6H4O2F6", "face": "Ru(0001)", "about": "Part of a network of reactions for the thermal atomic layer deposition of Ru on itself. The slab was cut from the crystal at rev-vdW-DF2's lattice (a = 2.711, c = 4.276 Å), and is 6.4 Å thick, with its lowest 50% of atoms held. In rev-vdW-DF2's tests of this slab with Cl, CO and an adatom, a finer k-mesh than the energies' moved an energy of adsorption by up to 0.01 eV (0.5%), a wider cell (where the site was the same) by 0.01 eV (0.6%), and more held layers by 0.07 eV (3.3%), where the percentages are of those energies' mean size.", "method": "Plane-wave PAW DFT. rev-vdW-DF2 made the structures and vibrations, from starts that learned potentials proposed, and r²SCAN+rVV10, optB88-vdW and RPBE are single points on those structures. optB88-vdW is close kin to rev-vdW-DF2, so their agreement shows little, and RPBE has no dispersion, so it binds large fragments too weakly. A star marks what is adsorbed. Each fragment is alone in its cell on a clean face, where a film that grows is crowded and rough. Energies are electronic, with no zero-point energy unless they say so. The slab is Ru100, with its lowest 50 atoms held, in a cell of 1.59 nm² by 25 Å, with a dipole correction. Its k-mesh is 2×2 shifted for structures and 3×3 shifted for energies, which are extrapolated from a Gaussian smearing of 0.2 eV. Each energy had a search for lower electronic states. rev-vdW-DF2's also tested for a magnet, and the other methods have spin only where it found one. Free molecules and solids were relaxed in rev-vdW-DF2 too, in cells and meshes of their own, and each method has one cutoff for them and the slab. Atoms count as bonded within 1.22 times the sum of their covalent radii plus 0.1 Å, and hollows of different stacking aren't told apart. Wavenumbers are with the slab held still, so by the reduced mass the stretch of a bond to one of its atoms is too low, by up to about half where that atom is much the lighter.", "search": "The learned potential PET-MAD relaxed 112 starts, which were made by docking it at random sites. It then tried 96 changes to the lowest. Another learned potential relaxed 144 more starts. DFT relaxed 4 of the proposed structures.", "known_errors": ["Against 9 binding energies of H, O and small molecules on Ru, Rh and Ir, derived from measurements, the mean absolute error was 0.33 eV (29% of the mean size) in rev-vdW-DF2, 0.49 (43%) in r²SCAN+rVV10, 0.33 (29%) in optB88-vdW and 0.29 (25%) in RPBE. In rev-vdW-DF2, all of them were too strong. RPBE's error is mostly that of NH₃ and two alkanes, which it binds too weakly or not at all. In rev-vdW-DF2, 7 differences between them of over 0.2 eV (0.61 on average) were 25% off, and 100% had the right sign. So rev-vdW-DF2 missed our pass mark (0.2 eV and 25%, with differences under 50% off and 85% right in sign). Trends between faces are barely tested. No measured case had a halogen, a precursor or a large ligand, or was on Mo or a compound.", "A random 75 early fragments were searched again, about three times as hard and from another seed. In rev-vdW-DF2 that found a state over 0.1 eV lower (3% of a mean formation energy) in 6 of them, by at most 0.8 eV. The larger ones among them had had about 50 to 65 starts on PET-MAD, where later ones have 112."], "first_starts_that_became_something_else_on_PET-MAD": {"cyclo[C(CF3)CHC(CF3)OSi(CH3)O]*": 5, "hfac* + SiCH3*": 2, "cyclo[C(CF3)CH(C(CF3)(O))Si(CH3)O]*": 2, "Si(CH3)(OC(CF3)(CHCO))* + CF3*": 1, "others": 1}, "formation_energy_eV": {"reaction": "6 CH4(g) + SiH4(g) + 2 H2O(g) + 6 HF(g) → Si(CH3)(OC(CF3)(CHC(CF3)(O)))* + 17 H2(g)", "rev-vdW-DF2": 6.09, "r²SCAN+rVV10": 6.26, "optB88-vdW": 5.9, "RPBE": 10.49, "range": "4.59 eV, 64% of their mean size (0.36 eV without RPBE)", "signs": "agree"}, "in_rev-vdW-DF2": {"bonded": "Si to 3 Ru; C to 1 Ru (×3); O to 2 Ru", "bonds_to_the_slab_Å": {"Si5–Ru(s)": [2.35, 2.5, 2.73], "C7–Ru(s)": [2.16], "C8–Ru(s)": [2.38], "C10–Ru(s)": [2.12], "O11–Ru(s)": [2.21, 2.28]}, "own_bonds_Å": {"C1–Si5": 1.87, "Si5–O6": 1.68, "O6–C7": 1.4, "C7–C8": 1.47, "C8–C10": 1.46, "C10–O11": 1.38, "C10–C12": 1.52, "C12–F13": 1.35, "C12–F14": 1.35, "C12–F15": 1.38, "C7–C16": 1.53, "C16–F17": 1.38, "C16–F18": 1.35, "C16–F19": 1.35}, "bader_charge_e": -0.61, "bader_charges_e": {"C1": -0.73, "Si5": 1.81, "O6": -1.29, "C7": 0.42, "C8": -0.13, "C10": 0.46, "O11": -0.97, "C12": 1.72, "F13": -0.64, "F14": -0.61, "F15": -0.64, "C16": 1.71, "F17": -0.65, "F18": -0.64, "F19": -0.61}, "work_function_eV": {"clean": 5.29, "with_it": 5.29}, "d_band_centre_of_the_bonded_atoms_when_clean_eV": -1.46, "largest_move_of_a_slab_atom_Å": 0.12, "wavenumbers_cm-1": "39 52 57 62 70 79 82 115 123 128 144 184 188 212 225 247 286 296 311 318 366 366 419 447 481 510 538 548 603 629 673 686 703 709 730 755 783 828 881 964 981 1029 1040 1075 1093 1141 1168 1204 1216 1217 1360 1377 1385 2928 3005 3012 3019", "poses_and_their_eV_above_it_on_the_structures_mesh": [["Si to 3 Ru; C to 1 Ru (×3); O to 2 Ru", 0.0], ["Si to 3 Ru; C to 1 Ru (×2); C to 2 Ru; H to 1 Ru; O to 1 Ru", 0.07], ["Si to 3 Ru; O to 1 Ru (×2); C to 1 Ru (×3)", 0.1], ["Si to 3 Ru; C to 1 Ru (×3); O to 1 Ru", 0.22]], "structure_Å": "C1 0.00 0.00 3.30; H2 0.78 -0.22 4.05; H3 0.15 1.02 2.91; H4 -0.99 -0.06 3.78; Si5 0.09 -1.30 1.95; O6 -0.14 -2.69 2.86; C7 -0.27 -3.94 2.24; C8 -1.65 -4.41 2.06; H9 -1.85 -5.44 2.41; C10 -2.85 -3.58 2.04; O11 -2.81 -2.21 1.84; C12 -3.95 -3.98 3.00; F13 -4.02 -5.33 3.18; F14 -3.76 -3.42 4.22; F15 -5.20 -3.58 2.59; C16 0.61 -4.88 3.06; F17 0.56 -6.19 2.63; F18 1.91 -4.50 3.03; F19 0.23 -4.91 4.36; Ru(s) -1.53 -1.75 0.09; Ru(s) 1.31 -1.77 0.01; Ru(s) -0.12 0.60 0.01; Ru(s) -0.08 -4.11 0.09; Ru(s) -2.83 -4.19 0.01; Ru(s) -4.12 -1.78 0.03"}, "run_times": ["a search for a fragment's poses with the learned potential PET-MAD (119 atoms): 1,218 s on 16 vCPUs (AMD EPYC).", "relaxations with a learned potential, and not DFT (119 atoms): 18 s on one shared H100.", "rev-vdW-DF2 relaxation of a slab, 5 runs (100 to 119 atoms): 82 to 750 s each on 16 vCPUs (AMD EPYC, Intel Xeon).", "rev-vdW-DF2 single point on a slab, with a search for lower electronic states, 3 runs (100 to 119 atoms): 47 to 942 s each on 16 vCPUs (AMD EPYC).", "r²SCAN+rVV10 single point on a slab, with a search for lower electronic states, 2 runs (100 to 119 atoms): 266 to 357 s each on 16 vCPUs (AMD EPYC).", "optB88-vdW single point on a slab, with a search for lower electronic states, 2 runs (100 to 119 atoms): 78 to 136 s each on 16 vCPUs (AMD EPYC).", "RPBE single point on a slab, with a search for lower electronic states, 2 runs (100 to 119 atoms): 54 to 198 s each on 16 vCPUs (AMD EPYC, Intel Xeon).", "a run of the DFT code that needed more memory (119 atoms): 889 s on 16 vCPUs (AMD EPYC).", "rev-vdW-DF2 single point on a slab, with a search for lower electronic states (119 atoms): 507 s on 32 vCPUs (AMD EPYC).", "rev-vdW-DF2 force constants of an adsorbate by finite differences in the DFT code, 4 runs (119 atoms): 978 to 1,524 s each on 16 vCPUs (AMD EPYC, Intel Xeon)."]}